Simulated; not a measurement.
{"material": "Cr(110) on HfSiO₄(100) (zircon structure)", "family": "metal films on oxides and halides", "design": {"metal": "Cr(110)", "substrate": "HfSiO4(100)"}, "interface": "Cr(110) on HfSiO₄(100) (zircon structure)", "metal_structure": "bcc", "model": "A clean film on a clean face, at 0 K. It is strained to a common cell with at least six of its atoms to a layer, and never to a smaller one or a multiple of that, even where the two lattices match, so it usually meets the face at many different sites. The work of adhesion is the work to part them, or twice the metal's surface energy if that is less. The contact angle follows from it by the Young–Dupré equation.", "method": "r²SCAN+rVV10 with PAW at 450 eV, in our DFT code. The learned potential PET-MAD searched for the face's reconstruction and the film's placing, and DFT relaxed the lowest that it found, with the ceramic's lower half held and the film's outer layers rigid. There is no dipole correction. Each material's crystal and surface energy, and an insulator's band edges, were calculated once beforehand, and aren't among this design's timed runs.", "check_against_measurements": {"summary": "The work of adhesion was compared with published wetting, mostly read at second hand (Harding 1970, Ogino 1973, Li 1992, Gladkikh 2015, and others). Nearly all is of liquid drops, whose works were divided by 0.78, the median ratio of the liquids' measured tensions to the calculated surface energies. On 46 pairs, changes were 0.73 J/m² off, against 0.84 for predicting none, but changes of substrate alone were no better than predicting none, and Fe, Co and Ni on silica came out about 1 J/m² too low. So the least change is supported only for a change of metal. A single contact angle, fitted to all pairs, does better, at 0.60. Pairs that reacted in the laboratory were left out, though some are allowed here, such as Ti on MgO. The angle was not scored, and the height and the barrier are unchecked. Three pairs that were found later, on Y₂O₃ and BaTiO₃, were missed by 0.4 to 0.6 J/m², and leave those figures nearly as they are. Only 16 of the listed crystals were compared, so the rest are unchecked, as are films of Sb, Bi and compounds.", "properties": {"work of adhesion": {"bar": "missed, with an error in a change of 0.73 J/m² where at most 0.45 was allowed, and 73% of signs right where 80% were needed", "least_change_taken_as_resolved": "0.8 J/m²"}}, "failed": {"a work of adhesion's change between two substrates": "an error in a change of 0.68 J/m², against a bar of 0.45 and 0.60 for predicting no change"}}, "known_limit": "The work to part is the strained film's, while the metal's surface energy is the unstrained one. The contact angle, the cap on the work of adhesion and any interface energy therefore mix the two, and may be biased where the strain changes the film's area by over 5%, as it does in this cell. The size of that bias wasn't calculated.", "warnings": ["This method makes chromium far too magnetic, with 2.4 to 2.8 μB inside test films and a lattice constant of 2.945 Å in our DFT code, and 2.7 μB and 2.950 Å for the crystal in VASP, against a measured 0.62 μB and 2.884 Å (as quoted by Harris-Lee et al. 2021, arXiv:2103.02532). Held nonmagnetic, in cells of other strains, its surface energy was a quarter higher, and its work to part about 0.1 J/m² higher on three oxides and 1.0 higher on one nitride. So its values needn't be real chromium's.", "The pair was screened for reactions by a potential with no spin, which can miss this metal's."], "work_of_adhesion_J_per_m2": 1.41, "work_to_part_J_per_m2": 1.41, "work_to_part_before_sides_relax_J_per_m2": 1.94, "work_to_part_by_PET_MAD_J_per_m2": 1.2, "given_back_as_sides_relax_J_per_m2": {"film": 0.05, "ceramic": 0.49}, "contact_angle_degrees": 123, "metal_surface_energy_J_per_m2": 3.13, "ceramic_surface_energy_mean_of_both_faces_J_per_m2": 1.37, "first_layer_above_highest_ceramic_atom_angstrom": 1.72, "first_layer_to_nearest_ceramic_atom": {"Cr–O": {"least_angstrom": 1.96, "mean_angstrom": 2.59, "film_atoms": 12, "film_atoms_near_the_least": 6, "near_means_within_angstrom": 0.35}, "Cr–Hf": {"least_angstrom": 3.09, "mean_angstrom": 3.51, "film_atoms": 12, "film_atoms_near_the_least": 6, "near_means_within_angstrom": 0.35}, "Cr–Si": {"least_angstrom": 3.13, "mean_angstrom": 3.53, "film_atoms": 12, "film_atoms_near_the_least": 6, "near_means_within_angstrom": 0.35}}, "in_the_top_angstrom_of_a_cell_of_the_bare_face": "2 O", "area_angstrom2": 78.3, "film_principal_strains": [0.0511, 0.0126], "angle_as_laid_between_film_shortest_in_plane_bond_and_face_shortest_repeat_degrees": 55.7, "k_mesh": [4, 2, 1], "electron_barrier_with_HSE06_edges_eV": 2.41, "ceramic_HSE06_gap_on_its_mesh_eV": 7.3, "barrier_range_over_the_middle_atoms_eV": 0.49, "barrier_definition": "The bulk's HSE06 conduction edge, lined up on the electrostatic potential at the slab's middle atoms, less the slab's r²SCAN+rVV10 Fermi level. The range is the span of those atoms' line-ups. That span is between single sites of a thin, relaxed slab, and isn't the mean's error. In 173 test designs the innermost atoms alone moved the mean by at most about 0.25 eV.", "bulk_HSE06_and_r2SCAN_edges_seconds_on_16_CPUs": 36, "structure_relaxed_by_PET_MAD": {"cell_angstrom": [[5.964, 0.0, 0.0], [0.0, 13.133, 0.0], [0.0, 0.0, 27.416]], "elements": ["O", "O", "O", "O", "Hf", "Hf", "Si", "Si", "O", "O", "O", "O", "Hf", "Hf", "Si", "Si", "O", "O", "O", "O", "O", "O", "O", "O", "O", "O", "O", "O", "Hf", "Hf", "Si", "Si", "O", "O", "O", "O", "Hf", "Hf", "Si", "Si", "O", "O", "O", "O", "O", "O", "O", "O", "O", "O", "O", "O", "Hf", "Hf", "O", "O", "Si", "Si", "O", "O", "Hf", "Hf", "Si", "Si", "O", "O", "O", "O", "O", "O", "O", "O", "Cr", "Cr", "Cr", "Cr", "Cr", "Cr", "Cr", "Cr", "Cr", "Cr", "Cr", "Cr", "Cr", "Cr", "Cr", "Cr", "Cr", "Cr", "Cr", "Cr", "Cr", "Cr", "Cr", "Cr", "Cr", "Cr", "Cr", "Cr", "Cr", "Cr", "Cr", "Cr", "Cr", "Cr", "Cr", "Cr", "Cr", "Cr", "Cr", "Cr", "Cr", "Cr", "Cr", "Cr", "Cr", "Cr", "Cr", "Cr"], "positions_angstrom": [[2.48, 1.641, 5.5], [2.48, 8.208, 5.5], [3.483, 4.925, 5.5], [3.483, 11.491, 5.5], [5.156, 4.925, 6.723], [5.156, 11.491, 6.723], [3.689, 1.642, 6.557], [3.689, 8.208, 6.557], [4.838, 2.825, 6.553], [4.838, 9.391, 6.553], [4.838, 0.458, 6.553], [4.838, 7.025, 6.553], [0.808, 1.642, 6.723], [0.808, 8.208, 6.723], [2.274, 4.925, 6.557], [2.274, 11.491, 6.557], [1.126, 6.108, 6.553], [1.126, 12.674, 6.553], [1.126, 3.742, 6.553], [1.126, 10.308, 6.553], [2.705, 1.642, 7.901], [2.705, 8.208, 7.901], [3.259, 4.925, 7.901], [3.259, 11.492, 7.901], [5.618, 4.925, 8.747], [5.618, 11.492, 8.747], [0.346, 1.642, 8.747], [0.346, 8.208, 8.747], [2.237, 1.642, 9.956], [2.237, 8.208, 9.956], [0.746, 4.925, 9.956], [0.746, 11.492, 9.956], [1.82, 6.139, 9.956], [1.82, 12.706, 9.956], [1.82, 3.711, 9.956], [1.82, 10.277, 9.956], [3.728, 4.925, 9.956], [3.728, 11.492, 9.956], [5.219, 1.642, 9.956], [5.219, 8.208, 9.956], [4.144, 2.856, 9.956], [4.144, 9.423, 9.956], [4.144, 0.427, 9.956], [4.144, 6.994, 9.956], [5.665, 4.958, 11.205], [5.661, 11.486, 11.205], [0.313, 1.626, 11.189], [0.321, 8.204, 11.2], [2.609, 1.634, 12.095], [2.651, 8.182, 12.007], [3.307, 4.99, 12.076], [3.299, 11.46, 12.074], [5.257, 4.927, 13.258], [5.238, 11.498, 13.252], [4.818, 2.866, 13.164], [4.835, 9.434, 13.163], [3.716, 1.682, 13.255], [3.774, 8.218, 13.167], [4.77, 0.444, 13.258], [4.833, 6.995, 13.211], [0.691, 1.652, 13.267], [0.773, 8.209, 13.282], [2.268, 4.897, 13.304], [2.247, 11.498, 13.298], [1.202, 6.113, 13.548], [1.183, 12.716, 13.212], [1.178, 3.71, 13.176], [1.16, 10.296, 13.477], [2.758, 1.835, 14.59], [2.677, 8.312, 14.341], [3.404, 4.791, 14.492], [3.38, 11.483, 14.49], [4.096, 18.968, 16.124], [4.32, 14.585, 16.18], [4.151, 23.451, 16.102], [6.955, 19.094, 16.034], [7.274, 14.609, 16.143], [6.941, 23.323, 16.059], [5.682, 21.148, 16.2], [5.822, 16.71, 16.169], [5.856, 12.491, 16.201], [2.69, 21.009, 16.179], [2.843, 16.673, 16.084], [2.845, 12.406, 16.205], [4.18, 21.155, 17.957], [4.236, 16.779, 17.911], [4.256, 12.4, 17.952], [7.173, 21.147, 17.944], [7.249, 16.787, 17.899], [7.259, 12.4, 17.945], [5.674, 18.959, 17.908], [5.747, 14.599, 17.961], [5.677, 23.364, 17.889], [2.685, 18.935, 17.936], [2.776, 14.589, 17.998], [2.698, 23.328, 17.895], [4.222, 18.965, 19.834], [4.222, 14.587, 19.834], [4.222, 23.343, 19.834], [7.204, 18.965, 19.834], [7.204, 14.587, 19.834], [7.204, 23.343, 19.834], [5.713, 21.154, 19.834], [5.713, 16.776, 19.834], [5.713, 12.398, 19.834], [2.731, 21.154, 19.834], [2.731, 16.776, 19.834], [2.731, 12.398, 19.834], [4.222, 21.154, 21.916], [4.222, 16.776, 21.916], [4.222, 12.398, 21.916], [7.204, 21.154, 21.916], [7.204, 16.776, 21.916], [7.204, 12.398, 21.916], [5.713, 18.965, 21.916], [5.713, 14.587, 21.916], [5.713, 23.343, 21.916], [2.731, 18.965, 21.916], [2.731, 14.587, 21.916], [2.731, 23.343, 21.916]]}, "structure_relaxed_by_DFT": {"cell_angstrom": [[5.964, 0.0, 0.0], [0.0, 13.133, 0.0], [0.0, 0.0, 27.416]], "elements": ["O", "O", "O", "O", "Hf", "Hf", "Si", "Si", "O", "O", "O", "O", "Hf", "Hf", "Si", "Si", "O", "O", "O", "O", "O", "O", "O", "O", "O", "O", "O", "O", "Hf", "Hf", "Si", "Si", "O", "O", "O", "O", "Hf", "Hf", "Si", "Si", "O", "O", "O", "O", "O", "O", "O", "O", "O", "O", "O", "O", "Hf", "Hf", "O", "O", "Si", "Si", "O", "O", "Hf", "Hf", "Si", "Si", "O", "O", "O", "O", "O", "O", "O", "O", "Cr", "Cr", "Cr", "Cr", "Cr", "Cr", "Cr", "Cr", "Cr", "Cr", "Cr", "Cr", "Cr", "Cr", "Cr", "Cr", "Cr", "Cr", "Cr", "Cr", "Cr", "Cr", "Cr", "Cr", "Cr", "Cr", "Cr", "Cr", "Cr", "Cr", "Cr", "Cr", "Cr", "Cr", "Cr", "Cr", "Cr", "Cr", "Cr", "Cr", "Cr", "Cr", "Cr", "Cr", "Cr", "Cr", "Cr", "Cr"], "positions_angstrom": [[2.48, 1.641, 5.5], [2.48, 8.208, 5.5], [3.483, 4.925, 5.5], [3.483, 11.491, 5.5], [5.156, 4.925, 6.723], [5.156, 11.491, 6.723], [3.689, 1.642, 6.557], [3.689, 8.208, 6.557], [4.838, 2.825, 6.553], [4.838, 9.391, 6.553], [4.838, 0.458, 6.553], [4.838, 7.025, 6.553], [0.808, 1.642, 6.723], [0.808, 8.208, 6.723], [2.274, 4.925, 6.557], [2.274, 11.491, 6.557], [1.126, 6.108, 6.553], [1.126, 12.674, 6.553], [1.126, 3.742, 6.553], [1.126, 10.308, 6.553], [2.705, 1.642, 7.901], [2.705, 8.208, 7.901], [3.259, 4.925, 7.901], [3.259, 11.492, 7.901], [5.618, 4.925, 8.747], [5.618, 11.492, 8.747], [0.346, 1.642, 8.747], [0.346, 8.208, 8.747], [2.237, 1.642, 9.956], [2.237, 8.208, 9.956], [0.746, 4.925, 9.956], [0.746, 11.492, 9.956], [1.82, 6.139, 9.956], [1.82, 12.706, 9.956], [1.82, 3.711, 9.956], [1.82, 10.277, 9.956], [3.728, 4.925, 9.956], [3.728, 11.492, 9.956], [5.219, 1.642, 9.956], [5.219, 8.208, 9.956], [4.144, 2.856, 9.956], [4.144, 9.423, 9.956], [4.144, 0.427, 9.956], [4.144, 6.994, 9.956], [5.641, 4.938, 11.176], [5.637, 11.504, 11.174], [0.326, 1.632, 11.173], [0.329, 8.204, 11.172], [2.629, 1.638, 12.052], [2.648, 8.196, 11.991], [3.323, 4.962, 12.039], [3.314, 11.5, 12.039], [5.241, 4.932, 13.249], [5.218, 11.501, 13.243], [4.808, 2.868, 13.167], [4.806, 9.438, 13.164], [3.707, 1.676, 13.255], [3.736, 8.221, 13.19], [4.77, 0.444, 13.254], [4.8, 6.995, 13.201], [0.722, 1.663, 13.246], [0.752, 8.22, 13.26], [2.252, 4.92, 13.249], [2.235, 11.497, 13.25], [1.18, 6.137, 13.331], [1.179, 12.732, 13.218], [1.172, 3.716, 13.149], [1.143, 10.298, 13.248], [2.666, 1.795, 14.523], [2.62, 8.3, 14.359], [3.344, 4.836, 14.474], [3.323, 11.427, 14.475], [4.138, 18.921, 16.204], [4.282, 14.503, 16.314], [4.191, 23.283, 16.162], [7.065, 18.918, 16.229], [7.261, 14.51, 16.267], [7.066, 23.257, 16.217], [5.666, 21.076, 16.312], [5.761, 16.676, 16.228], [5.768, 12.375, 16.291], [2.665, 21.028, 16.279], [2.775, 16.672, 16.116], [2.79, 12.346, 16.268], [4.184, 21.084, 18.312], [4.218, 16.711, 18.289], [4.226, 12.327, 18.322], [7.174, 21.085, 18.326], [7.213, 16.71, 18.284], [7.218, 12.333, 18.316], [5.68, 18.89, 18.307], [5.733, 14.522, 18.322], [5.686, 23.279, 18.308], [2.701, 18.886, 18.298], [2.744, 14.526, 18.329], [2.708, 23.27, 18.298], [4.21, 18.898, 20.375], [4.21, 14.52, 20.375], [4.21, 23.275, 20.375], [7.192, 18.898, 20.375], [7.192, 14.52, 20.375], [7.192, 23.275, 20.375], [5.702, 21.086, 20.375], [5.702, 16.709, 20.375], [5.702, 12.331, 20.375], [2.719, 21.086, 20.375], [2.719, 16.709, 20.375], [2.719, 12.331, 20.375], [4.21, 21.086, 22.458], [4.21, 16.709, 22.458], [4.21, 12.331, 22.458], [7.192, 21.086, 22.458], [7.192, 16.709, 22.458], [7.192, 12.331, 22.458], [5.702, 18.898, 22.458], [5.702, 14.52, 22.458], [5.702, 23.275, 22.458], [2.719, 18.898, 22.458], [2.719, 14.52, 22.458], [2.719, 23.275, 22.458]]}, "run_times": ["search of a film's placings with PET-MAD (120 atoms): 138 s on 16 vCPUs (AMD EPYC).", "r²SCAN+rVV10 relaxation of a slab in our DFT code (120 atoms): 778 s on 60 vCPUs (Intel Xeon).", "r²SCAN+rVV10 relaxation of a slab in our DFT code, 5 runs (48 to 72 atoms): 34 to 278 s each on 16 vCPUs (AMD EPYC, Intel Xeon).", "r²SCAN+rVV10 levels of a slab in our DFT code (120 atoms): 117 s on 60 vCPUs (AMD EPYC)."]}